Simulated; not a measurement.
{"formula": "MgCdTe2", "space_group": "Cm", "property": "lattice thermal conductivity", "of": {"temperature_K": 300}, "method": {"name": "the phonons' Boltzmann equation with three-phonon, four-phonon and isotope scattering, and wave-like tunnelling between branches, on forces from r²SCAN+rVV10", "program": "The DFT code, phono3py 4.13 and FourPhonon 1.3, with our own scripts for the force constants", "known_error": "In our test of r²SCAN near 300 K on 44 crystals that are bonded in three dimensions, it lay typically 13% above single crystals' measured values and 50% above polycrystals', and one in ten was off by a factor of 2."}, "notes": ["Mg and Cd are ordered here on sites with like surroundings, over which a real sample may mix them at random. The conductivity is the ordered model's. Scattering by disorder is left out, so the disordered alloy's may be several times lower, above all where it mixes unlike masses.", "The conductivity is a mean over directions, for the perfect lattice as it is at 0 K, whether or not that survives to this temperature.", "The force constants were fitted to the forces in 178 randomly displaced supercells, with Born charges found by perturbation theory with r²SCAN.", "The strongest bonds set the cubic forces' share, which says little of a loosely held atom.", "The carriers' medians are weighted by the heat that each mode carries, and that of the free path needn't be the product of the other two. These medians follow whichever modes still carry the heat, so more scattering can raise them.", "Branches are counted from the lowest at each wavevector.", "The phonons' mesh has 1,350 wavevectors, and a listed mode's share of the heat is that of all its equivalent wavevectors together. The modes nearest Γ also stand for the longer waves that the mesh misses, so their shares, and those of the lowest frequencies, depend on the mesh. The four-phonon rates are sampled at random, so the lifetime and share of a mode that is scattered mostly that way can be far off.", "Tunnelling between branches is in the conductivity, and is left out of the shares of the heat and of the medians.", "The grains' walls are taken to scatter every phonon. The values by axis within one grain have the bulk crystal's tunnelling.", "An element's sites are numbered in the order in which the structure lists them.", "Wavevectors q are in the reciprocal axes of the conventional cell.", "The values leave out spin–orbit coupling.", "The remaining notes are on the crystal's structure and ground state.", "The gap in r²SCAN+rVV10 is typically 20 to 30% too narrow, by our tests.", "With spin–orbit coupling a gap in r²SCAN+rVV10 is usually too narrow, so it needn't be nearer the real one than the gap without."], "values": {"conductivity_W_per_m_K": 4.2, "conductivity_by_axis_W_per_m_K": {"a": 4.0, "b": 4.5, "c": 4.1}, "isotopically_pure_conductivity_W_per_m_K": 4.3, "conductivity_in_100_nm_grains_W_per_m_K": 2.0, "conductivity_by_axis_within_one_100_nm_grain_W_per_m_K": {"a": 1.7, "b": 2.5, "c": 1.9}, "frequency_below_which_heat_is_carried_in_100_nm_grains_cm-1": {"50%": 34, "90%": 80}, "percent_of_heat_by_the_lowest_three_branches_in_100_nm_grains": 52, "lattice_thermal_diffusivity_mm2_per_s": 3.6, "isochoric_heat_capacity_MJ_per_m3_K": 1.17, "heat_carriers": {"median_free_path_nm": 130, "median_speed_km_per_s": 1.7, "median_lifetime_ps": 71, "percent_of_heat_capacity_that_carries_half_the_heat": 0.75}, "frequency_below_which_heat_is_carried_cm-1": {"50%": 23, "90%": 60}, "percent_of_heat_by_frequency_cm-1": {"0 to 10": 9, "10 to 20": 31, "20 to 30": 26, "30 to 40": 12, "40 to 50": 6, "50 to 60": 6, "60 to 70": 3, "70 to 80": 2, "80 to 90": 2, "over 90": 3}, "percent_of_heat_by_branch": {"1": 26, "2": 30, "3": 17, "4": 5, "5": 4, "6": 3, "7 to 24": 15}, "modes_that_carry_the_most_heat": [{"branch": 3, "at": "q = (0, 0, 1/9)", "equivalent_wavevectors": 2, "frequency_cm-1": 16, "speed_km_per_s": 3.5, "lifetime_ps": 230, "percent_of_heat": 2.9}, {"branch": 3, "at": "q = (1/5, 0, 0)", "equivalent_wavevectors": 2, "frequency_cm-1": 17, "speed_km_per_s": 3.8, "lifetime_ps": 200, "percent_of_heat": 2.7}, {"branch": 3, "at": "q = (0, 1/15, 0)", "equivalent_wavevectors": 2, "frequency_cm-1": 17, "speed_km_per_s": 3.3, "lifetime_ps": 220, "percent_of_heat": 2.6}, {"branch": 2, "at": "q = (1/5, 1/15, 0)", "equivalent_wavevectors": 4, "frequency_cm-1": 13, "speed_km_per_s": 2.0, "lifetime_ps": 280, "percent_of_heat": 2.0}, {"branch": 2, "at": "q = (0, 1/15, 1/9)", "equivalent_wavevectors": 4, "frequency_cm-1": 12, "speed_km_per_s": 2.3, "lifetime_ps": 190, "percent_of_heat": 1.8}, {"branch": 3, "at": "q = (1/5, 1/15, 0)", "equivalent_wavevectors": 4, "frequency_cm-1": 22, "speed_km_per_s": 3.3, "lifetime_ps": 79, "percent_of_heat": 1.5}, {"branch": 3, "at": "q = (1/5, 0, −1/9)", "equivalent_wavevectors": 2, "frequency_cm-1": 21, "speed_km_per_s": 3.6, "lifetime_ps": 120, "percent_of_heat": 1.4}, {"branch": 2, "at": "q = (0, 1/15, 0)", "equivalent_wavevectors": 2, "frequency_cm-1": 10, "speed_km_per_s": 2.1, "lifetime_ps": 290, "percent_of_heat": 1.4}], "heat_capacity_weighted_anharmonic_linewidth_percent_of_frequency": 1.4, "cubic_forces_at_classical_thermal_displacements_percent_of_harmonic": 23, "four_phonon_percent_of_heat_carrying_phonons_scattering": 22, "tunnelling_percent_of_conductivity": 1}, "structure": {"cell": {"a": 15.197, "b": 4.586, "c": 7.92, "beta": 100.07}, "sites": [["Mg", "2a", 0, 0, 0], ["Mg", "2a", 0.2507, 0, 0.7508], ["Cd", "2a", 0.5011, 0, 0.5003], ["Cd", "2a", 0.7504, 0, 0.2471], ["Te", "2a", 0.065, 0, 0.6922], ["Te", "2a", 0.3123, 0, 0.4398], ["Te", "2a", 0.5613, 0, 0.1826], ["Te", "2a", 0.814, 0, 0.9322]], "relaxed_in": "r²SCAN+rVV10", "starting_structure": "a calculated one from the Alexandria database"}, "ground_state": {"method": "r²SCAN+rVV10", "program": "dft", "energy_above_hull_meV_per_atom": 2, "magnetic_order": "none"}, "notes_on_the_results": {"notes": ["The conductivity would be 32% higher without four-phonon scattering, and 1% lower in the relaxation-time approximation.", "Our own correction for the longest sound waves, which phono3py's mesh samples poorly, gives 13% of the conductivity.", "Tunnelling isn't calculated again for the mean values without four-phonon scattering, with one isotope of each element and in grains, but is held at 0.06 W/(m K).", "By the fitted force constants, the lowest optical mode at Γ is 30 cm⁻¹, moving the atoms mostly along b, with 49% of its kinetic energy on Te (21% on Te2 and 20% on Te1) and 49% on Cd (25% on Cd2 and 24% on Cd1); and the lowest mode of the waves that double the cell, at the zone-boundary point q = (1, 0, 0), is 25 cm⁻¹, moving the atoms mostly along b, with 51% of its kinetic energy on Te (28% on Te2 and 18% on Te1) and 49% on Cd (29% on Cd2 and 19% on Cd1). Under 40 cm⁻¹ the fit can be off by tens of cm⁻¹, and can hide a weak instability.", "A separate calculation of its harmonic spectrum, by frozen waves, found no imaginary mode at its own wavevectors."]}, "run_times": {"this_property": ["Drawing of randomly displaced supercells: 1 s on 4 vCPUs (Intel Xeon).", "r²SCAN+rVV10 single point, 124 runs: from 8 s (40 atoms, 4 k-points) to 41 s (40 atoms, 12 k-points) on 16 vCPUs (AMD EPYC), summing to 29 min.", "r²SCAN+rVV10 single point, 58 runs: from 16 s (24 atoms, 2×2×2 k-mesh) to 23 s (24 atoms, 8 k-points) on 4 vCPUs (AMD EPYC), summing to 18 min.", "r²SCAN DFPT permittivity and Born charges with their ground state (8 atoms, 72 k-points, further k-points of its own for the field's response): 49 s on 16 vCPUs (AMD EPYC).", "phono3py and FourPhonon, phonon Boltzmann transport with three-phonon scattering and randomly sampled four-phonon processes, after a fit of force constants to given forces (8 atoms, 1,350 three-phonon q-points): 5.7 min on 16 vCPUs (AMD EPYC).", "Together these used 11 vCPU-hours."]}}